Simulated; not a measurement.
{"material": "amorphous SiO₂/largely crystalline HfO₂ with an oxide layer of 50% Ag and 50% Ge", "family": "dipole layers between amorphous silica and largely crystalline hafnia", "design": {"dopant": "Ag", "codopant": "Ge", "share": 50}, "added_cations_1e14_per_cm2": {"Ag": 3.63, "Ge": 3.63}, "method": "Learned potentials made this structure. NEP89 quenched the two films, and PET-MAD relaxed them, and then, with every mass set to 25 u, melted the middle of the stack at 5000 K, held it at 3200 K for 4.5 ps, cooled it to 1400 K in 9 ps and then to 100 K, and relaxed it. r²SCAN at 500 eV (PAW, Γ point, dipole correction) then relaxed it for up to 12 steps, towards 0.12 eV/Å. Atoms tagged 0 stayed where the potentials put them, and those tagged 2 moved as one body. The undoped stacks' and crystalline oxides' values were calculated beforehand in the DFT code, with the same PAW files. A threshold shift is the vacuum step of a blank, which is the same stack with a layer of HfO₂, less this stack's.", "check_against_measurements": "This method missed its check: for six elements, differences between mean shifts were 0.32 V off, where 0.25 was allowed and predicting no change gives 0.44. That supports a large change's direction, and not its size. The other quantities are unchecked. No measured shift was compared for Ag. No measured shift was compared for Ge.", "limits": "There is no silicon channel, gate metal or fixed charge, and the layer was put at the interface by hand. The potentials have no explicit long-range electrostatics. PET-MAD's energies favour large dipoles more than r²SCAN's do, so it probably exaggerates differences between layers. The slab's free faces can set its gap. The melt's height is fixed by an assumed volume for each oxide, which the added thickness mostly repeats.", "note": "This is one small glass. Its step scatters from glass to glass by 0.6 to 1.2 V, depending on the layer, so only the mean of many is a prediction. A state's shares are as the DFT code divides it among the atoms, and another division would give other shares.", "zero_of_the_shifts": "The blank only adds HfO₂ to HfO₂, which should shift nothing, yet its vacuum step lies 0.26 ± 0.05 V from that of the stack with no layer, for an unknown cause. So the zero of these shifts is unsure by about that much, and those from the blank were mostly more negative than the measured ones.", "threshold_shift_of_all_cells_V": {"mean": -0.768, "standard_error": 0.079, "cells": 123, "mean_from_the_stack_with_no_layer": -0.512}, "r2SCAN": {"vacuum_step_hafnia_less_silica_eV": 0.385, "slab_gap_eV": 2.026, "highest_filled_state_shares": {"Si": 0.0, "O": 0.54, "Hf": 0.04, "Ge": 0.0, "Ag": 0.42}, "lowest_empty_state_shares": {"Si": 0.05, "O": 0.53, "Hf": 0.03, "Ge": 0.26, "Ag": 0.14}, "threshold_shift_V": -2.226, "largest_force_left_eV_per_angstrom": 0.089, "dopants": {"Ag": {"effective_coordination_number": 2.39, "oxygen_bond_angstrom": 2.191, "share_of_its_oxygens_on_Si": 0.25, "share_of_its_oxygens_on_Hf": 0.75}, "Ge": {"effective_coordination_number": 3.81, "oxygen_bond_angstrom": 1.762, "share_of_its_oxygens_on_Si": 0.36, "share_of_its_oxygens_on_Hf": 0.5}}, "Si_O_Si_bridges": 44, "oxygens_on_one_Si": 8, "O_O_bonds": 0}, "structure_from_the_learned_potentials": {"cell_angstrom": [10.5, 10.5, 29.0], "elements": "Si O O O O Si Si O O O Si O Si O O Si Si O Si Si O O O O O O O Si O O Si O O O O O O O Si O Si Si O O Si O Si O O O O Si O O O O Si O O O Si O O Si O O Si O O Si Si Si O O O O Hf O O Hf Hf O O O O O Hf O O O O O Hf O O O Hf O O O O O O Hf O O Hf Hf Hf O O O O O Hf O O Hf Hf Hf O O Hf O O Hf O O O O Hf Hf O O Hf O Hf O Hf Hf O Hf Hf O O O Ge O O O O Ge Ag O Ag O Ag O Ge O Ge Ag", "tags": "111110100100100011010101010011010011110010011010100100100001111001011011112111211211121112121122212211112122121221111112222221212122112222122222111111111111111111", "positions_angstrom": [[6.858, 2.785, 12.372], [8.267, 3.804, 12.671], [2.671, 8.864, 11.022], [8.702, 8.066, 10.413], [5.729, 3.762, 12.862], [1.683, 9.349, 5.971], [9.228, 6.732, 9.683], [3.358, 4.165, 8.567], [4.925, 0.256, 5.729], [7.961, 6.496, 13.068], [9.61, 0.079, 6.156], [5.833, 0.377, 8.196], [3.235, 1.904, 11.584], [0.012, 7.313, 8.848], [5.95, 8.423, 5.4], [5.747, 9.278, 8.466], [8.262, 1.797, 10.016], [2.887, 3.425, 12.072], [7.364, 8.308, 6.244], [5.419, 0.809, 13.653], [2.105, 6.207, 7.815], [0.364, 3.893, 12.269], [8.967, 1.576, 5.978], [9.468, 2.731, 10.573], [4.511, 8.769, 7.52], [5.233, 8.83, 9.948], [7.072, 8.589, 7.827], [4.584, 9.181, 5.926], [8.5, 0.242, 10.436], [2.053, 0.832, 11.94], [1.116, 0.447, 8.276], [4.474, 1.394, 12.46], [8.209, 4.13, 6.668], [3.106, 8.949, 5.248], [3.183, 8.101, 14.567], [1.889, 5.822, 12.914], [5.204, 9.726, 13.658], [2.227, 0.366, 18.112], [8.014, 2.541, 6.9], [8.266, 6.064, 8.568], [8.619, 7.924, 13.614], [0.682, 6.831, 7.443], [0.907, 7.991, 6.365], [0.08, 9.543, 11.725], [4.574, 8.233, 13.791], [1.533, 2.036, 8.261], [9.026, 9.426, 11.253], [8.243, 2.182, 8.472], [1.676, 5.06, 10.335], [2.145, 10.183, 7.283], [6.48, 2.259, 6.492], [1.528, 9.997, 11.194], [10.131, 0.107, 7.713], [10.202, 5.732, 6.787], [6.9, 1.392, 13.194], [7.892, 6.78, 6.074], [8.597, 5.654, 7.018], [3.987, 2.076, 7.301], [8.492, 9.428, 5.836], [9.396, 5.496, 10.771], [1.771, 4.575, 11.888], [3.681, 6.614, 9.873], [6.963, 2.42, 10.791], [5.31, 1.259, 6.933], [0.48, 10.253, 5.277], [3.498, 1.956, 9.975], [3.064, 2.584, 8.5], [1.167, 10.402, 9.716], [4.553, 7.679, 12.187], [2.675, 5.5, 9.134], [4.006, 8.005, 10.682], [9.493, 4.045, 11.481], [7.351, 7.927, 19.98], [7.4, 0.03, 15.782], [2.071, 9.348, 21.938], [7.258, 5.253, 15.569], [6.529, 7.205, 16.32], [10.298, 9.239, 16.319], [9.07, 9.348, 21.936], [3.926, 9.628, 18.328], [1.952, 6.97, 19.645], [3.822, 9.021, 23.751], [4.819, 8.229, 16.969], [0.361, 5.693, 20.161], [0.102, 2.573, 19.571], [2.067, 1.375, 21.736], [3.082, 7.047, 16.376], [9.938, 5.006, 14.473], [3.864, 5.511, 20.072], [5.57, 4.096, 21.937], [5.426, 3.383, 18.25], [9.071, 4.099, 21.94], [5.723, 6.912, 19.74], [2.144, 3.113, 17.931], [3.82, 1.328, 23.691], [0.32, 6.581, 23.701], [3.822, 10.46, 22.22], [1.339, 6.359, 15.618], [7.321, 6.579, 23.696], [2.072, 4.099, 21.935], [0.14, 8.012, 19.236], [7.203, 0.387, 20.165], [4.052, 0.221, 20.031], [5.594, 1.749, 19.654], [0.323, 3.77, 23.75], [8.838, 5.574, 17.991], [5.57, 7.875, 23.327], [0.32, 10.462, 22.221], [7.283, 4.245, 18.017], [7.319, 3.77, 23.752], [2.294, 5.908, 18.066], [0.32, 9.023, 23.75], [9.068, 1.376, 21.74], [3.709, 2.76, 19.903], [3.666, 4.308, 18.415], [6.047, 5.991, 17.911], [9.174, 0.157, 17.998], [8.992, 1.311, 19.655], [8.952, 6.773, 19.615], [9.07, 7.876, 23.327], [9.072, 6.627, 21.742], [3.822, 6.579, 23.699], [5.57, 2.624, 23.326], [5.568, 1.374, 21.74], [0.32, 1.329, 23.693], [1.942, 1.776, 19.583], [7.319, 9.021, 23.751], [3.979, 8.072, 19.628], [5.568, 6.622, 21.743], [0.387, 0.125, 20.046], [9.071, 2.624, 23.326], [2.07, 7.876, 23.33], [7.594, 2.739, 19.342], [7.265, 5.352, 20.086], [0.321, 5.214, 22.227], [5.572, 9.346, 21.934], [3.822, 5.213, 22.225], [7.321, 1.328, 23.697], [0.563, 9.646, 18.138], [7.321, 5.211, 22.225], [2.069, 6.627, 21.746], [2.071, 2.624, 23.322], [7.322, 10.462, 22.223], [3.82, 3.77, 23.75], [7.739, 8.278, 17.508], [10.236, 7.664, 13.508], [0.631, 6.304, 14.083], [8.121, 8.116, 15.113], [7.354, 2.731, 16.584], [5.146, 1.445, 15.129], [5.449, 0.659, 17.821], [8.234, 5.145, 14.168], [5.515, 5.748, 12.266], [3.956, 5.222, 16.397], [4.719, 4.201, 14.747], [8.232, 9.165, 12.646], [1.606, 4.053, 15.996], [2.269, 8.419, 17.757], [8.589, 9.506, 16.589], [5.604, 7.244, 14.514], [6.393, 1.308, 16.426], [0.072, 4.301, 18.207]]}, "structure_after_r2SCAN": {"cell_angstrom": [10.5, 10.5, 29.0], "elements": "Si O O O O Si Si O O O Si O Si O O Si Si O Si Si O O O O O O O Si O O Si O O O O O O O Si O Si Si O O Si O Si O O O O Si O O O O Si O O O Si O O Si O O Si O O Si Si Si O O O O Hf O O Hf Hf O O O O O Hf O O O O O Hf O O O Hf O O O O O O Hf O O Hf Hf Hf O O O O O Hf O O Hf Hf Hf O O Hf O O Hf O O O O Hf Hf O O Hf O Hf O Hf Hf O Hf Hf O O O Ge O O O O Ge Ag O Ag O Ag O Ge O Ge Ag", "tags": "111110100100100011010101010011010011110010011010100100100001111001011011112111211211121112121122212211112122121221111112222221212122112222122222111111111111111111", "positions_angstrom": [[6.968, 2.81, 12.376], [8.362, 3.816, 12.668], [2.716, 8.84, 11.034], [8.712, 8.086, 10.4], [5.812, 3.708, 12.927], [1.683, 9.349, 5.971], [9.227, 6.737, 9.692], [3.358, 4.165, 8.567], [4.925, 0.256, 5.729], [8.158, 6.492, 13.068], [9.61, 0.079, 6.156], [5.833, 0.377, 8.196], [3.31, 1.895, 11.577], [0.012, 7.313, 8.848], [5.95, 8.423, 5.4], [5.747, 9.278, 8.466], [8.309, 1.821, 10.025], [2.951, 3.418, 12.038], [7.364, 8.308, 6.244], [5.558, 0.822, 13.616], [2.105, 6.207, 7.815], [0.428, 3.881, 12.258], [8.967, 1.576, 5.978], [9.537, 2.752, 10.534], [4.511, 8.769, 7.52], [5.252, 8.821, 9.94], [7.072, 8.589, 7.827], [4.584, 9.181, 5.926], [8.538, 0.262, 10.454], [2.126, 0.824, 11.92], [1.116, 0.447, 8.276], [4.552, 1.398, 12.456], [8.209, 4.13, 6.668], [3.106, 8.949, 5.248], [3.322, 8.086, 14.534], [1.99, 5.813, 12.884], [5.31, 9.748, 13.613], [2.588, 0.392, 18.085], [8.014, 2.541, 6.9], [8.266, 6.064, 8.568], [8.794, 7.917, 13.645], [0.682, 6.831, 7.443], [0.907, 7.991, 6.365], [0.132, 9.545, 11.688], [4.714, 8.246, 13.772], [1.533, 2.036, 8.261], [9.068, 9.432, 11.265], [8.243, 2.182, 8.472], [1.686, 5.047, 10.326], [2.145, 10.183, 7.283], [6.48, 2.259, 6.492], [1.589, 9.989, 11.187], [10.131, 0.107, 7.713], [10.202, 5.732, 6.787], [7.031, 1.368, 13.103], [7.892, 6.78, 6.074], [8.597, 5.654, 7.018], [3.987, 2.076, 7.301], [8.492, 9.428, 5.836], [9.444, 5.497, 10.75], [1.83, 4.564, 11.884], [3.692, 6.611, 9.854], [7.028, 2.491, 10.779], [5.31, 1.259, 6.933], [0.48, 10.253, 5.277], [3.537, 1.944, 9.954], [3.064, 2.584, 8.5], [1.241, 10.377, 9.696], [4.634, 7.654, 12.174], [2.675, 5.5, 9.134], [4.045, 7.978, 10.694], [9.559, 4.052, 11.474], [7.883, 8.018, 19.945], [7.875, 0.233, 15.687], [2.506, 9.449, 21.96], [7.431, 5.305, 15.59], [6.7, 7.313, 16.291], [10.507, 9.139, 16.455], [9.505, 9.449, 21.958], [4.294, 9.718, 18.289], [2.389, 7.018, 19.668], [4.256, 9.123, 23.773], [4.994, 8.358, 16.806], [0.803, 5.74, 20.18], [0.591, 2.641, 19.584], [2.502, 1.476, 21.758], [3.304, 7.1, 16.407], [10.114, 5.011, 14.486], [4.238, 5.651, 20.09], [6.005, 4.197, 21.959], [5.843, 3.513, 18.303], [9.506, 4.201, 21.962], [6.22, 7.052, 19.772], [2.66, 3.116, 17.923], [4.255, 1.43, 23.713], [0.754, 6.682, 23.723], [4.257, 10.562, 22.242], [1.61, 6.266, 15.617], [7.756, 6.681, 23.718], [2.507, 4.201, 21.957], [0.539, 8.074, 19.325], [7.628, 0.518, 20.178], [4.434, 0.346, 19.997], [6.022, 1.848, 19.658], [0.758, 3.871, 23.772], [9.195, 5.758, 17.91], [6.005, 7.976, 23.349], [0.754, 10.564, 22.243], [7.659, 4.37, 17.95], [7.754, 3.871, 23.774], [2.605, 5.926, 18.084], [0.755, 9.124, 23.772], [9.503, 1.477, 21.762], [4.146, 2.876, 19.953], [4.073, 4.412, 18.465], [6.424, 6.132, 17.948], [9.53, 0.249, 18.029], [9.413, 1.434, 19.678], [9.419, 6.784, 19.665], [9.505, 7.977, 23.349], [9.507, 6.728, 21.764], [4.257, 6.681, 23.721], [6.005, 2.725, 23.348], [6.003, 1.476, 21.762], [0.755, 1.431, 23.715], [2.432, 1.819, 19.577], [7.754, 9.122, 23.773], [4.483, 8.184, 19.566], [6.003, 6.724, 21.765], [0.791, 0.201, 20.054], [9.506, 2.726, 23.348], [2.504, 7.978, 23.352], [8.043, 2.833, 19.241], [7.708, 5.44, 20.096], [0.756, 5.316, 22.249], [6.006, 9.447, 21.956], [4.256, 5.314, 22.247], [7.756, 1.43, 23.719], [0.898, 9.685, 18.204], [7.756, 5.313, 22.247], [2.504, 6.728, 21.768], [2.506, 2.726, 23.344], [7.757, 10.564, 22.245], [4.255, 3.872, 23.772], [7.656, 8.616, 17.456], [10.423, 7.682, 13.535], [0.805, 6.316, 14.128], [8.338, 8.088, 15.15], [7.601, 2.87, 16.474], [5.405, 1.455, 15.111], [5.837, 0.765, 17.788], [8.413, 5.182, 14.205], [5.39, 5.67, 12.504], [4.387, 5.426, 16.461], [4.985, 4.08, 14.969], [8.344, 9.146, 12.68], [1.855, 4.027, 16.124], [2.599, 8.442, 17.849], [8.84, 9.631, 16.684], [5.805, 7.286, 14.432], [6.736, 1.385, 16.359], [0.223, 4.294, 18.313]]}, "run_times": ["melt and quench of 2 cells with the learned potential PET-MAD, 64 runs (162 atoms): 2,078 to 6,622 s each on 4 vCPUs (AMD EPYC, Intel Xeon).", "r²SCAN relaxation, 127 runs (162 atoms): 109 to 910 s each on 16 vCPUs (AMD EPYC, Intel Xeon).", "HSE06 single point, 3 runs (162 atoms): 580 to 706 s each on 16 vCPUs (AMD EPYC)."]}